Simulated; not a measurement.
{"formula": "MgTi2Ga2", "space_group": "P4/mbm", "property": "electric field gradients and quadrupole couplings", "method": {"name": "r²SCAN", "program": "dft", "known_error": "In our tests on 74 crystals, 83 quadrupole couplings of various elements lay typically 10% from the measured ones, and within 25% four times in five, though small ones can be far off."}, "notes": ["The gradients are for atoms at rest. Vzz is the tensor's principal value of largest size. A coupling is the size of eQVzz/h, for the isotope's tabulated quadrupole moment Q (Stone, IAEA, INDC(NDS)-0833, 2021)."], "caution": "Some of these results are doubtful; see the notes after them.", "structure": {"cell": {"a": 6.957, "c": 3.48}, "sites": [["Mg", "2a", 0, 0, 0], ["Ti", "4h", 0.1758, 0.6758, 0.5], ["Ga", "4g", 0.3757, 0.8757, 0]], "relaxed_in": "r²SCAN", "starting_structure": "a calculated one from the Alexandria database"}, "values": {"sites": {"Mg": {"Vzz_1e21_V_per_m2": 0.41, "asymmetry": 0.0, "isotope": "25Mg", "quadrupole_coupling_size_MHz": 2.0, "highest_NQR_line_MHz": 0.599}, "Ti": {"Vzz_1e21_V_per_m2": 4.55, "asymmetry": 0.12, "isotope": "49Ti", "quadrupole_coupling_size_MHz": 27.2, "highest_NQR_line_MHz": 5.82}, "Ga": {"Vzz_1e21_V_per_m2": 0.29, "asymmetry": 0.58, "Vzz_axis": "at right angles to c (towards a neighbouring Ga)", "isotope": "69Ga", "quadrupole_coupling_size_MHz": 1.22, "highest_NQR_line_MHz": 0.641}}}, "ground_state": {"method": "r²SCAN", "program": "dft", "energy_above_hull_meV_per_atom": 57, "magnetic_order": "none"}, "notes_on_the_results": {"notes": ["By Löwdin's projections, Ga's p orbital along the axis of Vzz holds 0.88 electrons, and the two across it 1.00 each on average. These counts move charge from anions to cations, so they compare only between sites with like neighbours, and to about 0.03 electron. In our tests an imbalance of under 0.2 electron followed the gradient poorly.", "At Mg and Ti, a coarser mesh of k-points may change the gradient by up to a quarter, or by 0.04 × 10²¹ V/m² where it is small."]}, "run_times": {"this_property": ["r²SCAN single point with electric field gradients, 2 runs (10 atoms): 9 s (1,152 k-points) and 15 s (2,352 k-points) on 16 vCPUs (AMD EPYC).", "r²SCAN single point (10 atoms, 504 k-points): 22 s on 4 vCPUs (AMD EPYC).", "Together these used 7.9 vCPU-minutes."]}}